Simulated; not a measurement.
{"material": "amorphous Y₀.₆Ti₀.₄O₁.₇ on 4H-SiC", "family": "amorphous insulators on GaN and silicon carbide", "design": {"channel": "4H-SiC", "host": "Y", "guest": "Ti", "share": 0.4, "nitrogen": 0}, "what": "one cell of amorphous Y₀.₆Ti₀.₄O₁.₇", "formula": "Ti15Y22O63", "method": "Quenched from the melt with the learned potential PET-MAD, which also gave the vibrations, and relaxed with its cell in r²SCAN (our DFT code). The gap with vibrations is from one snapshot, so its difference from the gap at rest is noisy. A gap is at Γ. It passes over one filled level for every 20 anions, and up to as many empty ones that are spread over fewer than ten atoms. The optical permittivity is from r²SCAN in VASP.", "check_against_measurements": {"summary": "Barriers for holes were compared with 18 photoemission values from three groups, mostly of simple oxides on GaN. A change of insulator within one group's values was 0.63 eV off, against 1.03 eV for predicting no change, but among the metal oxides alone it was hardly better than predicting no change. Barriers for electrons failed the same check (1.6 eV off, no better than no change), and oxynitrides, the interface's own dipole and the other properties are unchecked.", "properties": {"barrier for holes": {"bar": "missed, with an error in a change of 0.63 eV, where 0.5 was allowed and predicting no change gives 1.03", "least_change_taken_as_resolved": "0.65 eV"}}, "failed": {"barrier for electrons": "an error in a change of 1.63 eV, against a bar of 0.50 and 1.60 for predicting no change"}}, "known_limit": "Against 12 measured cases on GaN and SiC, ten of this method's conduction edges were within about 0.8 eV, as often high as low. MgO's was about 3 eV too low, and that of an oxide of Al and Ti 1.5 eV too high. So a change in the barrier for electrons between insulators was no better than predicting none.", "caveats": ["By our own rule, a cell is partly crystallised if its cations' strongest Bragg peak is over half a perfect crystal's. Glassy ones have 0.15 to 0.4 of it, and some lie between.", "The hybrid's gaps of these glasses can miss those of real films by about 2 eV either way. Silica's is 9.9 eV against a measured 8.9 (Afanas'ev and Stesmans, 2000), and MgO's barriers on GaN are 2.3 eV for holes and 0.1 for electrons, against a measured 1.2 and 2.8 (Supardan and colleagues, 2019)."], "quench_ps": 14.1, "partly_crystallised": false, "density_g_cm3": 4.319, "optical_permittivity_zz": 3.977, "gap_ev": {"r2scan": 3.715, "hse06": 4.844, "dielectric_dependent_pbe0": 5.625, "dielectric_dependent_pbe0_with_vibrations": 5.624}, "cations": {"Ti": {"anions_around": 5.133, "median_bond_angstrom": 1.898}, "Y": {"anions_around": 6.955, "median_bond_angstrom": 2.325}}, "largest_force_left_ev_angstrom": 0.06, "structure_from_learned_potential": {"lattice_angstrom": [[11.259, 0.0, 0.0], [0.0, 11.259, 0.0], [0.0, 0.0, 11.259]], "sites_fractional": [["O", 0.2947, 0.0496, 0.8537], ["Y", 0.8215, 0.0603, 0.0223], ["O", 0.4543, 0.9164, 0.2747], ["O", 0.9991, 0.1089, 0.1288], ["Y", 0.7146, 0.606, 0.3594], ["Y", 0.1908, 0.7528, 0.7312], ["O", 0.9782, 0.0864, 0.901], ["Y", 0.4616, 0.3961, 0.3329], ["O", 0.8231, 0.6402, 0.7602], ["O", 0.7528, 0.2032, 0.5821], ["Ti", 0.2763, 0.903, 0.2928], ["O", 0.0947, 0.555, 0.7508], ["O", 0.3178, 0.4602, 0.1981], ["O", 0.6676, 0.7839, 0.281], ["O", 0.3165, 0.5927, 0.7462], ["Ti", 0.966, 0.5575, 0.1068], ["Ti", 0.6811, 0.2156, 0.2101], ["Y", 0.2723, 0.6557, 0.1115], ["O", 0.3876, 0.8174, 0.7713], ["Y", 0.0461, 0.96, 0.5266], ["O", 0.8979, 0.4247, 0.0292], ["O", 0.7423, 0.4033, 0.853], ["Y", 0.881, 0.2061, 0.7395], ["Ti", 0.6347, 0.2858, 0.8593], ["O", 0.9839, 0.8123, 0.6796], ["O", 0.8387, 0.5666, 0.2103], ["O", 0.053, 0.3529, 0.2093], ["O", 0.9538, 0.041, 0.6793], ["O", 0.8445, 0.8843, 0.9151], ["Y", 0.7041, 0.5017, 0.6685], ["Y", 0.3573, 0.3472, 0.0275], ["O", 0.7242, 0.1494, 0.8516], ["Ti", 0.2219, 0.535, 0.8728], ["O", 0.9494, 0.5973, 0.5213], ["O", 0.0966, 0.6117, 0.2015], ["O", 0.9678, 0.3223, 0.4566], ["O", 0.2339, 0.8988, 0.1412], ["O", 0.0342, 0.3058, 0.8168], ["O", 0.1472, 0.5113, 0.411], ["Y", 0.068, 0.6902, 0.3825], ["Y", 0.5564, 0.7885, 0.6506], ["Ti", 0.272, 0.2021, 0.4934], ["Ti", 0.5088, 0.7547, 0.2473], ["O", 0.67, 0.6257, 0.979], ["O", 0.7237, 0.0471, 0.1905], ["O", 0.3061, 0.371, 0.8372], ["Y", 0.0042, 0.1812, 0.3199], ["O", 0.528, 0.5984, 0.3055], ["Y", 0.0652, 0.4423, 0.58], ["Y", 0.4787, 0.6766, 0.8962], ["O", 0.7912, 0.2382, 0.332], ["O", 0.2131, 0.2119, 0.0025], ["O", 0.5168, 0.9787, 0.6674], ["O", 0.2529, 0.3009, 0.3529], ["O", 0.4549, 0.2253, 0.4464], ["O", 0.4526, 0.7589, 0.4931], ["O", 0.3101, 0.0573, 0.3633], ["Y", 0.9402, 0.4924, 0.8447], ["Ti", 0.8086, 0.3143, 0.4798], ["O", 0.9217, 0.6504, 0.9848], ["O", 0.7143, 0.6908, 0.5551], ["O", 0.2187, 0.9305, 0.6411], ["Ti", 0.3442, 0.6553, 0.456], ["O", 0.9197, 0.0353, 0.3989], ["O", 0.7545, 0.2454, 0.0721], ["Y", 0.5598, 0.1468, 0.594], ["O", 0.3161, 0.7255, 0.3009], ["Ti", 0.473, 0.0762, 0.3327], ["Y", 0.0333, 0.28, 0.0252], ["O", 0.1371, 0.8737, 0.3691], ["O", 0.6021, 0.0397, 0.4274], ["O", 0.7021, 0.4414, 0.4766], ["O", 0.5594, 0.3161, 0.7151], ["O", 0.2303, 0.3292, 0.6025], ["Y", 0.4023, 0.4429, 0.6747], ["O", 0.8991, 0.8068, 0.4503], ["O", 0.6394, 0.7947, 0.8298], ["Ti", 0.9673, 0.9367, 0.8113], ["O", 0.1045, 0.8891, 0.8693], ["Y", 0.7077, 0.4533, 0.0665], ["O", 0.2078, 0.6958, 0.5326], ["O", 0.117, 0.4743, 0.993], ["O", 0.5442, 0.5865, 0.7253], ["O", 0.3997, 0.5021, 0.4882], ["O", 0.2153, 0.6889, 0.9283], ["Y", 0.7594, 0.9494, 0.3531], ["Ti", 0.1769, 0.4244, 0.2812], ["Y", 0.161, 0.0176, 0.0063], ["Ti", 0.8769, 0.7198, 0.5884], ["O", 0.1285, 0.1357, 0.4839], ["Ti", 0.3517, 0.9761, 0.7204], ["O", 0.5088, 0.1809, 0.2154], ["O", 0.3464, 0.1374, 0.6366], ["O", 0.4608, 0.7359, 0.0966], ["O", 0.8789, 0.3976, 0.6567], ["O", 0.5444, 0.3335, 0.9823], ["Ti", 0.7673, 0.7263, 0.8948], ["O", 0.3688, 0.5347, 0.9825], ["Y", 0.2121, 0.2179, 0.7803], ["O", 0.6274, 0.3812, 0.2281]]}, "structure_after_r2scan": {"lattice_angstrom": [[11.112, 0.056, -0.222], [0.056, 11.216, -0.183], [-0.222, -0.183, 11.365]], "sites_fractional": [["O", 0.2997, 0.055, 0.8552], ["Y", 0.8239, 0.0578, 0.0197], ["O", 0.452, 0.9197, 0.2778], ["O", 0.0084, 0.1082, 0.1255], ["Y", 0.7269, 0.6105, 0.3622], ["Y", 0.193, 0.7518, 0.7357], ["O", 0.977, 0.09, 0.8986], ["Y", 0.4893, 0.4029, 0.3423], ["O", 0.8202, 0.6394, 0.7591], ["O", 0.7523, 0.2007, 0.5775], ["Ti", 0.2731, 0.9001, 0.2974], ["O", 0.0984, 0.5519, 0.7494], ["O", 0.3265, 0.4383, 0.2104], ["O", 0.671, 0.7865, 0.2897], ["O", 0.3222, 0.593, 0.7563], ["Ti", 0.9696, 0.5653, 0.104], ["Ti", 0.6834, 0.2162, 0.203], ["Y", 0.273, 0.6548, 0.1133], ["O", 0.3892, 0.8202, 0.7749], ["Y", 0.0435, 0.9549, 0.5284], ["O", 0.901, 0.4321, 0.0211], ["O", 0.75, 0.3959, 0.8417], ["Y", 0.8781, 0.2051, 0.7381], ["Ti", 0.6347, 0.2862, 0.8483], ["O", 0.9853, 0.8071, 0.6811], ["O", 0.8492, 0.5759, 0.2122], ["O", 0.0471, 0.3611, 0.2026], ["O", 0.943, 0.0344, 0.6773], ["O", 0.8474, 0.8852, 0.9077], ["Y", 0.6988, 0.499, 0.6634], ["Y", 0.3684, 0.3422, 0.0339], ["O", 0.7193, 0.1473, 0.8419], ["Ti", 0.2281, 0.5316, 0.8764], ["O", 0.9345, 0.5937, 0.5063], ["O", 0.0989, 0.6265, 0.1977], ["O", 0.9647, 0.3238, 0.4472], ["O", 0.2287, 0.8982, 0.1459], ["O", 0.0326, 0.306, 0.8185], ["O", 0.1462, 0.5127, 0.4034], ["Y", 0.0554, 0.688, 0.3761], ["Y", 0.5576, 0.7857, 0.6591], ["Ti", 0.2668, 0.1982, 0.5003], ["Ti", 0.5095, 0.7559, 0.2537], ["O", 0.6718, 0.6198, 0.9736], ["O", 0.7199, 0.0457, 0.1787], ["O", 0.3093, 0.3717, 0.8392], ["Y", 0.0185, 0.1809, 0.3193], ["O", 0.5363, 0.6, 0.3109], ["Y", 0.0636, 0.448, 0.5704], ["Y", 0.4744, 0.6777, 0.8995], ["O", 0.7804, 0.2266, 0.3352], ["O", 0.2144, 0.2171, 0.0026], ["O", 0.5187, 0.9775, 0.6687], ["O", 0.2105, 0.2758, 0.355], ["O", 0.4453, 0.2294, 0.4471], ["O", 0.4381, 0.7628, 0.5079], ["O", 0.3037, 0.0564, 0.3684], ["Y", 0.9445, 0.4944, 0.8419], ["Ti", 0.8068, 0.3126, 0.4811], ["O", 0.9204, 0.6588, 0.9853], ["O", 0.7097, 0.6888, 0.5565], ["O", 0.2166, 0.93, 0.6459], ["Ti", 0.3352, 0.6563, 0.4587], ["O", 0.9303, 0.0323, 0.3857], ["O", 0.7706, 0.2449, 0.0742], ["Y", 0.5574, 0.1432, 0.593], ["O", 0.3231, 0.7253, 0.3026], ["Ti", 0.4665, 0.0846, 0.3316], ["Y", 0.0291, 0.2787, 0.0235], ["O", 0.1365, 0.8661, 0.3727], ["O", 0.5985, 0.0458, 0.4245], ["O", 0.6895, 0.436, 0.4682], ["O", 0.5586, 0.3202, 0.7043], ["O", 0.2287, 0.334, 0.6027], ["Y", 0.3974, 0.4426, 0.6717], ["O", 0.8917, 0.8093, 0.4555], ["O", 0.6336, 0.7971, 0.8423], ["Ti", 0.9666, 0.9367, 0.8096], ["O", 0.1088, 0.8921, 0.8694], ["Y", 0.7126, 0.4513, 0.0618], ["O", 0.1967, 0.6906, 0.5361], ["O", 0.1182, 0.4875, 0.9918], ["O", 0.5446, 0.588, 0.7256], ["O", 0.3992, 0.5053, 0.4886], ["O", 0.2313, 0.6928, 0.9307], ["Y", 0.7588, 0.9604, 0.3471], ["Ti", 0.1795, 0.4126, 0.2825], ["Y", 0.167, 0.0201, 0.0083], ["Ti", 0.8738, 0.7188, 0.5876], ["O", 0.1243, 0.1306, 0.5072], ["Ti", 0.3543, 0.9767, 0.7233], ["O", 0.5063, 0.19, 0.218], ["O", 0.3482, 0.1391, 0.6406], ["O", 0.4648, 0.7339, 0.1029], ["O", 0.8788, 0.3965, 0.6453], ["O", 0.554, 0.3303, 0.977], ["Ti", 0.7673, 0.723, 0.896], ["O", 0.3735, 0.5295, 0.9934], ["Y", 0.2113, 0.2191, 0.781], ["O", 0.6369, 0.3854, 0.2196]]}, "run_times": ["r²SCAN and HSE06 on the channel's crystal in our DFT code (8 atoms): 8 s on 16 vCPUs (Intel Xeon).", "melt, quench and vibrations of the glass with PET-MAD, 6 runs (100 atoms): 2,021 to 2,573 s each on 4 vCPUs (AMD EPYC).", "r²SCAN relaxation of the glass in our DFT code, 6 runs (100 atoms): 117 to 569 s each on 16 vCPUs (AMD EPYC, Intel Xeon).", "levels of the glass in our DFT code, once with HSE06 and twice with dielectric-dependent PBE0, 6 runs (100 atoms): 233 to 410 s each on 16 vCPUs (AMD EPYC, Intel Xeon).", "melt and quench of the insulator on the channel with PET-MAD, 10 runs (269 atoms): 490 to 1,411 s each on 16 vCPUs (AMD EPYC, Intel Xeon).", "r²SCAN relaxation of the stack in our DFT code, 10 runs (365 atoms): 255 to 1,136 s each on 16 vCPUs (Intel Xeon)."]}